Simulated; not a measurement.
{"formula": "Zr6MnIr5", "space_group": "Cmmm", "property": "relaxed structure and formation energy", "method": {"name": "r²SCAN", "program": "dft", "known_error": "On magnetic metals in our tests, it missed measured formation enthalpies by 0.08 eV per atom and volumes by 2% on average. Its competing phases and elements may have used any of our builds. Put on one zero, their energies agreed within 0.13 meV per atom in nine of ten, but about one magnetic run in fifty ended in another state."}, "notes": ["A learned potential took the relaxation's first steps, and DFT finished it. No distortion of lower symmetry was looked for, except any that an order of spins or orbitals brings, so the crystal may be unstable against one.", "The values with spin–orbit coupling rest on a further run, with no atom moved and the spins started along c. All the others leave it out.", "The hull is built from a list of measured and predicted phases of these elements, in the same method. Most of those were relaxed by a learned potential and then loosely by DFT, which in a few left the potential's cell as it was.", "In our tests the cohesive energies of 22 transition metals missed by 0.4 eV per atom on average, and a compound carries its elements' errors in proportion.", "The states at the Fermi level are averaged over about 0.1 eV.", "A label such as Zr1 counts that element's sites, in the structure's order.", "The formation energy is relative to ω-Zr (lower in r²SCAN than its usual form), antiferromagnetic δ-Mn (lower in r²SCAN than its usual form) and fcc Ir.", "Our list of phases has no other structure of this formula, so none was compared.", "r²SCAN can give a metal moments that are too large, or that the real one lacks, and can choose the wrong order."], "structure": {"cell": {"a": 4.618, "b": 13.862, "c": 6.681}, "sites": [["Zr", "4k", 0, 0, 0.2505], ["Zr", "8n", 0, 0.3332, 0.2495], ["Mn", "2b", 0.5, 0, 0], ["Ir", "2c", 0.5, 0, 0.5], ["Ir", "4i", 0, 0.1637, 0], ["Ir", "4j", 0, 0.1706, 0.5]], "relaxed_in": "r²SCAN", "before_relaxation": {"source": "a calculated one from the Alexandria database", "space_group": "Cmmm", "cell": {"a": 4.645, "b": 13.92, "c": 6.637}, "sites": [["Zr", "4k", 0, 0, 0.247], ["Zr", "8n", 0, 0.3356, 0.2489], ["Mn", "2b", 0.5, 0, 0], ["Ir", "2c", 0.5, 0, 0.5], ["Ir", "4i", 0, 0.1657, 0], ["Ir", "4j", 0, 0.169, 0.5]]}}, "values": {"formation_energy_eV_per_atom": -0.739, "energy_above_hull_meV_per_atom": 117, "cohesive_energy_eV_per_atom": 6.82, "band_gap_eV": 0.0, "states_at_fermi_level_per_eV_per_atom": 0.74, "unenhanced_sommerfeld_coefficient_mJ_per_K2_per_mol_of_atoms": 1.75, "density_g_per_cm3": 12.14, "volume_Å3_per_atom": 17.82, "magnetic_order": "antiferromagnetic", "kind_of_order_is_decided_in_this_method": true, "net_moment_μB_per_formula_unit": 0.0, "formation_energy_with_spin_orbit_eV_per_atom": -0.731, "band_gap_with_spin_orbit_eV": 0.0, "states_at_fermi_level_with_spin_orbit_per_eV_per_atom": 0.76, "dimensions_of_bonding": 3, "is_polar": false, "nearest_neighbours_Å": {"Zr–Ir": 2.81, "Zr–Mn": 2.85}, "neighbours": {"Zr1": "6 Ir (2 at 2.82, 2 at 2.85 and 2 at 2.89 Å), 2 Mn at 2.85 Å and 6 Zr (4 at 3.27, 1 at 3.33 and 1 at 3.35 Å)", "Zr2": "7 Ir (1 at 2.81, 5 at 2.85 and 1 at 2.88 Å), 1 Mn at 2.85 Å and 6 Zr at 3.26 to 3.35 Å", "Mn": "8 Zr at 2.85 Å and 6 Ir (4 at 3.24 and 2 at 3.34 Å)", "Ir1": "8 Zr at 2.85 Å, 4 Ir at 3.31 Å and 2 Mn at 3.34 Å", "Ir2": "8 Zr (2 at 2.82, 4 at 2.85 and 2 at 2.88 Å), 2 Mn at 3.24 Å and 4 Ir (2 at 3.33 and 2 at 3.34 Å)", "Ir3": "8 Zr (2 at 2.81, 4 at 2.85 and 2 at 2.89 Å) and 6 Ir (2 at 3.19, 2 at 3.31 and 2 at 3.34 Å)"}, "lowest_mixture_of_other_formulas": [{"formula": "ZrIr", "space_group": "Cmcm", "share_of_atoms": 0.611, "formation_energy_eV_per_atom": -0.972, "structure_is_from": "the Materials Project"}, {"formula": "Zr5Ir3", "space_group": "P6_122", "share_of_atoms": 0.222, "formation_energy_eV_per_atom": -0.825, "structure_is_from": "the Materials Project"}, {"formula": "Zr2Mn3Ir", "space_group": "R-3m", "share_of_atoms": 0.167, "formation_energy_eV_per_atom": -0.467, "structure_is_from": "Alexandria"}], "energy_above_that_mixture_meV_per_atom": 117}, "run_times": {"relaxation_and_ground_state": ["The learned potential PET-OMat, first guess at the structure, which DFT may not use (12 atoms): 9 s on 4 vCPUs (AMD EPYC).", "r²SCAN single point, 4 runs (12 atoms, spin-polarised): from 11 s (144 k-points, light settings) to 19 s (192 k-points, light settings) on 4 vCPUs (AMD EPYC), summing to 54 s.", "r²SCAN single point, 8 runs (spin-polarised): from 17 s (24 atoms, 72 k-points, light settings) to 36 s (48 atoms, 40 k-points, light settings) on 16 vCPUs, summing to 3.6 min.", "r²SCAN relaxation, 3 runs (spin-polarised): from 59 s (12 atoms, 192 k-points, 12 steps) to 1.7 min (24 atoms, 216 k-points, 9 steps) on 16 vCPUs, summing to 3.9 min.", "r²SCAN single point with band energies (24 atoms, 216 k-points, bands at 115 k-points, spin-polarised): 1.8 min on 16 vCPUs (Intel Xeon).", "r²SCAN single point with density of states (24 atoms, 64 k-points, 512-point k-mesh for the density of states, spin-polarised): 55 s on 16 vCPUs (Intel Xeon).", "r²SCAN+SOC single point with density of states (24 atoms, 64 k-points, 512-point k-mesh for the density of states): 2.5 min on 16 vCPUs (AMD EPYC).", "Together these used 3.5 vCPU-hours."]}}